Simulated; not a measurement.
{"formula": "NaBrF6", "space_group": "R-3", "property": "refractive index and optical absorption", "method": {"name": "r²SCAN by independent particles, moved to HSE06's gap, without excitons, local fields, phonons or spin–orbit coupling", "program": "dft", "known_error": "In our tests on 54 crystals with direct gaps over 1.2 eV, it missed the refractive index measured below the gap by 3% on average, while Abbe numbers were about a quarter too high, and absorption near the edge was often only half the measured."}, "notes": ["The onsets rest on HSE06's gap, which is too narrow in such halides, and leave out excitons, which lower a real edge and so take back part of that error. In our tests on five, that gap lay from 1.5 eV under the measured edge of absorption to 0.3 above it.", "Coordinates of k are in the reciprocal axes of the conventional cell.", "The remaining notes are on the crystal's structure and ground state.", "The gap of a halide in r²SCAN is typically 25 to 35% too narrow, by our tests."], "caution": "Some of these results are doubtful; see the notes after them.", "structure": {"cell": {"a": 5.222, "c": 14.725}, "sites": [["Na", "3a", 0, 0, 0], ["Br", "3b", 0, 0, 0.5], ["F", "18f", 0.0005, 0.293, 0.574]], "relaxed_in": "r²SCAN", "starting_structure": "a calculated one, made by putting other elements into a structure from the Materials Project or the Crystallography Open Database and relaxing it with the learned potential PET-OMat"}, "values": {"refractive_index_at_long_wavelengths": 1.7, "electronic_permittivity": 2.88, "refractive_index_at_589_nm": 1.74, "birefringence_at_long_wavelengths": 0.002, "birefringence_at_589_nm": 0.001, "abbe_number": 22, "onset_of_direct_absorption_at_1_per_μm_eV": 5.37, "onset_above_band_gap_eV": 0.01, "onset_of_direct_absorption_at_10_per_μm_eV": 5.38, "direct_absorption_at_589_nm_per_μm": 0, "efficiency_of_an_ideal_solar_cell_0.5_μm_thick_by_direct_absorption_percent": 0.0}, "ground_state": {"method": "r²SCAN", "program": "dft", "energy_above_hull_meV_per_atom": 0, "magnetic_order": "none"}, "notes_on_the_results": {"notes": ["Every transition is moved up by 0.92 eV, which makes the least direct gap 5.37 eV, as in HSE06. That is also its band gap, to within 0.02 eV.", "The transition across r²SCAN's least direct gap, at the zone-boundary point k = (0, 0, 1.5), is allowed: its Kane energy 2|p|²/m is 1.15 eV, as a mean over polarisations (0.00 across c and 3.5 along c).", "Up to 12 eV, the mean ε₂, smoothed by 0.1 eV, has peaks of 15 at 5.6 eV, 3.9 at 7.1 eV, 0.78 at 7.9 eV and 15 at 9.0 eV.", "Spin–orbit coupling, which is left out, narrows the least direct gap by 0.17 eV, and may move the onsets by as much."]}, "run_times": {"this_property": ["HSE06 single point with band energies (8 atoms, 4×4×4 k-mesh, bands at 1 k-point): 8 s on 16 vCPUs (Intel Xeon).", "r²SCAN single point with independent-particle optics (8 atoms, 162 k-points, 81-point k-mesh for the optics, 55 bands, k·p interpolation between the k-points): 18 s on 4 vCPUs (Intel Xeon).", "r²SCAN single point with independent-particle optics (8 atoms, 162 k-points, 1 k-point for the optics, 15 empty bands): 8 s on 4 vCPUs (Intel Xeon).", "Together these used 3.9 vCPU-minutes."]}}